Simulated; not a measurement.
{"formula": "Ag2MnGeTe4", "space_group": "I-42m", "property": "band gap", "method": {"name": "HSE06, without phonons or spin–orbit coupling", "program": "dft", "known_error": "In our tests on eight chalcogenides of divalent manganese, HSE06 missed the measured gap by 0.3 eV on average, and was about 1 eV too narrow in the one oxide."}, "notes": ["Whether the gap is direct is judged in the zone of the magnetic cell, which is twice as large as the crystal's primitive cell and folds its bands.", "Spin–orbit coupling, which is left out, may narrow this gap.", "In our tests on 257 tellurides, it took 0.2 eV off the gap in the median, and up to 0.6.", "HSE06 can hold up moments and open a false gap in a compound that is really a metal, as many with one d electron or a mixed valence are.", "HSE06 with spin–orbit coupling isn't set up here for magnets.", "The remaining notes are on the crystal's structure and ground state.", "The ground state's band edges weren't searched for again with spin–orbit coupling, so its gap with that may be too wide. The ground state's two gaps alone don't show whether spin–orbit coupling has inverted the bands.", "r²SCAN+rVV10 can choose the wrong magnetic order, or give one to a crystal that really has none."], "caution": "The crystal's structure or ground state is in some doubt; see the notes after the results.", "structure": {"cell": {"a": 6.229, "c": 12.689}, "sites": [["Ag", "4d", 0, 0.5, 0.25], ["Mn", "2a", 0, 0, 0], ["Ge", "2b", 0, 0, 0.5], ["Te", "8i", 0.241, 0.241, 0.3794]], "relaxed_in": "r²SCAN+rVV10", "starting_structure": "a calculated one from the Materials Project"}, "values": {"band_gap_eV": 0.76, "gap_type": "direct", "least_direct_gap_eV": 0.76, "band_gap_with_spin_orbit_eV": null}, "ground_state": {"method": "r²SCAN+rVV10", "program": "dft", "energy_above_hull_meV_per_atom": 39, "band_gap_eV": 0.3, "band_gap_with_spin_orbit_eV": 0.15, "magnetic_order": "antiferromagnetic"}, "notes_on_the_results": {"notes": ["The remaining notes are on the crystal's structure and ground state.", "Calculated moments can open a gap as narrow as this crystal's in one that is really a metal, as r²SCAN's do in TaSe₂, though a real gap may also be wider."]}, "run_times": {"this_property": ["HSE06 single point with band energies, 2 runs (16 atoms, 25 k-points, spin-polarised): 98 s (bands at 6 k-points) and 1.9 min (bands at 5 k-points) on 32 vCPUs (AMD EPYC).", "PBEsol+U single point, 2 runs (16 atoms, 9 k-points, spin-polarised): 14 to 18 s each on 4 vCPUs (AMD EPYC).", "PBEsol+U search for the lowest filling of the orbitals (16 atoms, 9 k-points, spin-polarised, light settings): 14 s on 4 vCPUs (AMD EPYC).", "HSE06 single point with band energies (16 atoms, 25 k-points, bands at 6 k-points, spin-polarised): 10 min on 32 vCPUs (AMD EPYC).", "Together these used 7.4 vCPU-hours."]}}